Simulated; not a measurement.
{"material": "NiAl(110) on RuB₂(210) (ruthenium diboride structure)", "family": "metal films on borides", "design": {"metal": "NiAl(110)", "substrate": "RuB2(210)"}, "interface": "NiAl(110) on RuB₂(210) (ruthenium diboride structure)", "metal_structure": "caesium chloride", "model": "A clean film on a clean face, at 0 K. It is strained to a common cell with at least six of its atoms to a layer, and never to a smaller one or a multiple of that, even where the two lattices match, so it usually meets the face at many different sites. The work of adhesion is the work to part them, or twice the metal's surface energy if that is less. The contact angle follows from it by the Young–Dupré equation.", "method": "r²SCAN+rVV10 with PAW at 450 eV, in the DFT code. The learned potential PET-MAD searched for the face's reconstruction and the film's placing, and DFT relaxed the lowest that it found, with the ceramic's lower half held and the film's outer layers rigid. There is no dipole correction. Each material's crystal and surface energy, and an insulator's band edges, were calculated once beforehand, and aren't among this design's timed runs.", "check_against_measurements": {"summary": "The work of adhesion was compared with published wetting, mostly read at second hand (Samsonov 1973, Passerone 2006 and 2007, and others). Nearly all is of liquid drops, whose works were divided by 0.78, the median ratio of the liquids' measured tensions to the calculated surface energies. On 18 pairs, changes were 1.21 J/m² off, against 1.36 for predicting none. All 18 were calculated to wet fully, though 13 were measured at over 90°, perhaps on oxidised faces. Each value is then twice the metal's surface energy, whatever the substrate. With one disputed pair, Cu on TiB₂, the method is no better than predicting no change. The height is unchecked. Those pairs are all on TiB₂, ZrB₂ and HfB₂, so the other borides are unchecked, as are films of Sb, Bi and compounds.", "properties": {"work of adhesion": {"bar": "missed, with an error in a change of 1.21 J/m² where at most 0.45 was allowed, and 55% of signs right where 80% were needed", "least_change_taken_as_resolved": "1.3 J/m²"}}}, "warnings": ["To fit the cell, the film is strained by over 7% in one direction, far more than a thick film would hold. The work to part is that strained film's, while the metal's surface energy, which sets the contact angle and caps the work of adhesion, is the unstrained one.", "The film is perfectly ordered, and none of its elements is let gather at a face. Its contact angle is only formal."], "work_of_adhesion_J_per_m2": 3.11, "work_to_part_J_per_m2": 3.11, "work_to_part_before_sides_relax_J_per_m2": 4.29, "work_to_part_by_PET_MAD_J_per_m2": 2.77, "given_back_as_sides_relax_J_per_m2": {"film": 0.83, "ceramic": 0.35}, "contact_angle_degrees": 56, "metal_surface_energy_J_per_m2": 2.0, "ceramic_surface_energy_mean_of_both_faces_J_per_m2": 2.87, "first_layer_above_highest_ceramic_atom_angstrom": 1.3, "first_layer_to_nearest_ceramic_atom": {"Al–B": {"least_angstrom": 2.14, "mean_angstrom": 2.38, "film_atoms": 7, "film_atoms_near_the_least": 5, "near_means_within_angstrom": 0.35}, "Al–Ru": {"least_angstrom": 2.33, "mean_angstrom": 2.65, "film_atoms": 7, "film_atoms_near_the_least": 4, "near_means_within_angstrom": 0.35}, "Ni–B": {"least_angstrom": 1.99, "mean_angstrom": 2.2, "film_atoms": 7, "film_atoms_near_the_least": 6, "near_means_within_angstrom": 0.35}, "Ni–Ru": {"least_angstrom": 2.62, "mean_angstrom": 2.8, "film_atoms": 7, "film_atoms_near_the_least": 6, "near_means_within_angstrom": 0.35}}, "in_the_top_angstrom_of_a_cell_of_the_bare_face": "4 B and 2 Ru", "area_angstrom2": 78.3, "film_principal_strains": [0.0509, -0.0783], "angle_as_laid_between_film_shortest_in_plane_bond_and_face_shortest_repeat_degrees": 16.7, "k_mesh": [3, 3, 1], "crystals": ["RuB₂ is indexed in Pmmn, with a = 2.862 Å, b = 4.634 Å, c = 4.035 Å, as DFT relaxed it. It started from the Crystallography Open Database's entry 1510818, which PET-MAD relaxed first.", "NiAl is indexed in Pm-3m, with a = 2.857 Å, as DFT relaxed it. It started from the Crystallography Open Database's entry 9008802, which PET-MAD relaxed first."], "structure_relaxed_by_PET_MAD": {"cell_angstrom": [[0.0, 8.07, 0.0], [-9.7, 0.0, 0.0], [0.0, 0.0, 26.393]], "elements": ["B", "B", "Ru", "Ru", "B", "B", "B", "B", "Ru", "Ru", "B", "B", "B", "B", "Ru", "Ru", "B", "B", "B", "B", "Ru", "Ru", "B", "B", "B", "B", "Ru", "Ru", "B", "B", "B", "B", "Ru", "Ru", "B", "B", "B", "B", "Ru", "Ru", "B", "B", "B", "B", "Ru", "Ru", "B", "B", "B", "B", "Ru", "Ru", "B", "B", "B", "B", "Ru", "Ru", "B", "B", "B", "B", "Ru", "Ru", "B", "B", "B", "B", "Ru", "Ru", "B", "B", "Al", "Al", "Al", "Al", "Al", "Al", "Al", "Ni", "Ni", "Ni", "Ni", "Ni", "Ni", "Ni", "Al", "Al", "Al", "Al", "Al", "Al", "Al", "Ni", "Ni", "Ni", "Ni", "Ni", "Ni", "Ni", "Al", "Al", "Al", "Al", "Al", "Al", "Al", "Ni", "Ni", "Ni", "Ni", "Ni", "Ni", "Ni", "Al", "Al", "Al", "Al", "Al", "Al", "Al", "Ni", "Ni", "Ni", "Ni", "Ni", "Ni", "Ni"], "positions_angstrom": [[-7.988, 1.5, 5.5], [-7.988, 5.534, 5.5], [-8.776, 3.485, 5.869], [-8.776, 7.52, 5.869], [-9.63, 1.512, 5.984], [-9.63, 5.547, 5.984], [-5.334, 2.608, 6.213], [-5.334, 6.643, 6.213], [-6.236, 0.641, 6.396], [-6.236, 4.676, 6.396], [-7.038, 2.615, 6.495], [-7.038, 6.65, 6.495], [-2.745, 1.476, 6.889], [-2.745, 5.511, 6.889], [-3.625, 3.441, 7.104], [-3.625, 7.476, 7.104], [-4.446, 1.464, 7.191], [-4.446, 5.499, 7.191], [-0.1, 2.601, 7.428], [-0.1, 6.636, 7.428], [-1.004, 0.619, 7.597], [-1.004, 4.654, 7.597], [-1.827, 2.602, 7.948], [-1.827, 6.637, 7.948], [-7.137, 1.472, 8.132], [-7.137, 5.507, 8.132], [-7.993, 3.432, 8.489], [-7.993, 7.467, 8.489], [-8.879, 1.478, 8.654], [-8.879, 5.513, 8.654], [-4.507, 2.572, 8.816], [-4.507, 6.607, 8.816], [-5.375, 0.616, 9.084], [-5.375, 4.651, 9.084], [-6.242, 2.572, 9.351], [-6.242, 6.607, 9.351], [-1.871, 1.463, 9.499], [-1.871, 5.498, 9.499], [-2.729, 3.411, 9.859], [-2.75, 7.444, 9.816], [-3.622, 1.46, 10.086], [-3.618, 5.488, 10.098], [-8.946, 2.568, 10.172], [-8.923, 6.596, 10.189], [-0.132, 0.602, 10.334], [-0.121, 4.635, 10.36], [-0.979, 2.556, 10.736], [-0.968, 6.582, 10.707], [-6.242, 1.464, 10.885], [-6.239, 5.487, 10.91], [-7.097, 3.433, 11.154], [-7.112, 7.432, 11.15], [-7.974, 1.454, 11.292], [-8.012, 5.481, 11.386], [-3.654, 2.517, 11.672], [-3.634, 6.557, 11.669], [-4.566, 0.574, 11.893], [-4.506, 4.591, 11.898], [-5.393, 2.588, 12.15], [-5.39, 6.564, 12.152], [-1.067, 1.433, 12.242], [-1.031, 5.458, 12.23], [-1.917, 3.385, 12.641], [-1.844, 7.455, 12.463], [-2.813, 1.35, 12.894], [-2.739, 5.474, 12.932], [-8.068, 2.513, 12.775], [-8.042, 6.507, 12.962], [-8.928, 0.544, 12.886], [-8.996, 4.502, 13.004], [-0.04, 2.441, 13.333], [-0.091, 6.558, 13.406], [-4.711, 5.855, 14.394], [-3.377, 2.47, 14.806], [-1.912, 6.909, 14.879], [-7.303, 5.089, 14.757], [-6.005, 1.482, 14.172], [-10.406, 3.586, 15.018], [-8.552, 7.967, 15.094], [-3.898, 8.268, 14.528], [-2.777, 4.709, 14.897], [-1.349, 1.221, 14.482], [-6.396, 7.312, 13.709], [-5.446, 3.621, 14.854], [-9.579, 5.768, 15.221], [-8.151, 2.483, 14.769], [-5.654, 7.587, 16.293], [-4.095, 4.096, 16.853], [-2.648, 8.693, 16.769], [-8.157, 6.376, 17.015], [-6.793, 2.972, 16.78], [-1.413, 5.256, 16.944], [-9.645, 1.775, 16.822], [-3.562, 6.464, 16.727], [-2.038, 2.931, 16.908], [-10.244, 7.531, 16.904], [-6.091, 5.272, 16.908], [-4.765, 1.723, 16.781], [-8.912, 4.07, 16.92], [-7.539, 8.79, 17.013], [-4.758, 5.825, 18.873], [-3.372, 2.367, 18.873], [-1.986, 6.978, 18.873], [-7.529, 4.672, 18.873], [-6.144, 1.214, 18.873], [-10.301, 3.52, 18.873], [-8.915, 8.131, 18.873], [-4.065, 8.131, 18.873], [-2.679, 4.672, 18.873], [-1.294, 1.214, 18.873], [-6.836, 6.978, 18.873], [-5.451, 3.52, 18.873], [-9.608, 5.825, 18.873], [-8.222, 2.367, 18.873], [-5.451, 7.554, 20.893], [-4.065, 4.096, 20.893], [-2.679, 8.707, 20.893], [-8.222, 6.402, 20.893], [-6.836, 2.943, 20.893], [-1.294, 5.249, 20.893], [-9.608, 1.79, 20.893], [-3.372, 6.402, 20.893], [-1.986, 2.943, 20.893], [-10.301, 7.554, 20.893], [-6.144, 5.249, 20.893], [-4.758, 1.79, 20.893], [-8.915, 4.096, 20.893], [-7.529, 8.707, 20.893]]}, "structure_relaxed_by_DFT": {"cell_angstrom": [[0.0, 8.07, 0.0], [-9.7, 0.0, 0.0], [0.0, 0.0, 26.393]], "elements": ["B", "B", "Ru", "Ru", "B", "B", "B", "B", "Ru", "Ru", "B", "B", "B", "B", "Ru", "Ru", "B", "B", "B", "B", "Ru", "Ru", "B", "B", "B", "B", "Ru", "Ru", "B", "B", "B", "B", "Ru", "Ru", "B", "B", "B", "B", "Ru", "Ru", "B", "B", "B", "B", "Ru", "Ru", "B", "B", "B", "B", "Ru", "Ru", "B", "B", "B", "B", "Ru", "Ru", "B", "B", "B", "B", "Ru", "Ru", "B", "B", "B", "B", "Ru", "Ru", "B", "B", "Al", "Al", "Al", "Al", "Al", "Al", "Al", "Ni", "Ni", "Ni", "Ni", "Ni", "Ni", "Ni", "Al", "Al", "Al", "Al", "Al", "Al", "Al", "Ni", "Ni", "Ni", "Ni", "Ni", "Ni", "Ni", "Al", "Al", "Al", "Al", "Al", "Al", "Al", "Ni", "Ni", "Ni", "Ni", "Ni", "Ni", "Ni", "Al", "Al", "Al", "Al", "Al", "Al", "Al", "Ni", "Ni", "Ni", "Ni", "Ni", "Ni", "Ni"], "positions_angstrom": [[-7.988, 1.5, 5.5], [-7.988, 5.534, 5.5], [-8.776, 3.485, 5.869], [-8.776, 7.52, 5.869], [-9.63, 1.512, 5.984], [-9.63, 5.547, 5.984], [-5.334, 2.608, 6.213], [-5.334, 6.643, 6.213], [-6.236, 0.641, 6.396], [-6.236, 4.676, 6.396], [-7.038, 2.615, 6.495], [-7.038, 6.65, 6.495], [-2.745, 1.476, 6.889], [-2.745, 5.511, 6.889], [-3.625, 3.441, 7.104], [-3.625, 7.476, 7.104], [-4.446, 1.464, 7.191], [-4.446, 5.499, 7.191], [-0.1, 2.601, 7.428], [-0.1, 6.636, 7.428], [-1.004, 0.619, 7.597], [-1.004, 4.654, 7.597], [-1.827, 2.602, 7.948], [-1.827, 6.637, 7.948], [-7.137, 1.472, 8.132], [-7.137, 5.507, 8.132], [-7.993, 3.432, 8.489], [-7.993, 7.467, 8.489], [-8.879, 1.478, 8.654], [-8.879, 5.513, 8.654], [-4.507, 2.572, 8.816], [-4.507, 6.607, 8.816], [-5.375, 0.616, 9.084], [-5.375, 4.651, 9.084], [-6.242, 2.572, 9.351], [-6.242, 6.607, 9.351], [-1.871, 1.463, 9.499], [-1.871, 5.498, 9.499], [-2.727, 3.424, 9.835], [-2.746, 7.454, 9.791], [-3.616, 1.471, 10.079], [-3.618, 5.499, 10.087], [-8.94, 2.57, 10.179], [-8.915, 6.592, 10.187], [-0.124, 0.599, 10.345], [-0.118, 4.635, 10.365], [-0.98, 2.556, 10.745], [-0.963, 6.587, 10.691], [-6.238, 1.474, 10.877], [-6.235, 5.501, 10.908], [-7.094, 3.447, 11.163], [-7.117, 7.453, 11.142], [-7.975, 1.472, 11.299], [-8.0, 5.493, 11.393], [-3.636, 2.534, 11.687], [-3.632, 6.591, 11.652], [-4.549, 0.606, 11.861], [-4.487, 4.613, 11.902], [-5.39, 2.601, 12.122], [-5.384, 6.586, 12.161], [-1.055, 1.444, 12.257], [-1.034, 5.458, 12.217], [-1.9, 3.418, 12.619], [-1.822, 7.462, 12.433], [-2.811, 1.361, 12.907], [-2.743, 5.506, 12.92], [-8.023, 2.529, 12.819], [-8.037, 6.512, 12.97], [-8.902, 0.553, 12.896], [-8.994, 4.526, 12.99], [-0.011, 2.449, 13.362], [-0.091, 6.568, 13.388], [-4.743, 5.898, 14.41], [-3.359, 2.499, 14.802], [-1.902, 6.929, 14.867], [-7.295, 5.133, 14.744], [-6.011, 1.51, 14.282], [-10.434, 3.617, 15.0], [-8.542, 7.998, 15.107], [-3.881, 8.303, 14.485], [-2.818, 4.742, 14.875], [-1.319, 1.228, 14.495], [-6.396, 7.364, 13.699], [-5.433, 3.665, 14.901], [-9.575, 5.781, 15.211], [-8.146, 2.584, 14.815], [-5.644, 7.616, 16.321], [-4.081, 4.131, 16.861], [-2.636, 8.731, 16.746], [-8.148, 6.41, 17.004], [-6.787, 3.028, 16.793], [-1.419, 5.299, 16.926], [-9.651, 1.804, 16.796], [-3.566, 6.501, 16.721], [-2.033, 2.978, 16.915], [-10.229, 7.556, 16.895], [-6.072, 5.315, 16.904], [-4.762, 1.759, 16.783], [-8.921, 4.1, 16.921], [-7.52, 8.846, 17.0], [-4.752, 5.868, 18.861], [-3.366, 2.41, 18.861], [-1.98, 7.021, 18.861], [-7.523, 4.716, 18.861], [-6.137, 1.257, 18.861], [-10.294, 3.563, 18.861], [-8.909, 8.174, 18.861], [-4.059, 8.174, 18.861], [-2.673, 4.716, 18.861], [-1.287, 1.257, 18.861], [-6.83, 7.021, 18.861], [-5.444, 3.563, 18.861], [-9.602, 5.868, 18.861], [-8.216, 2.41, 18.861], [-5.444, 7.598, 20.881], [-4.059, 4.139, 20.881], [-2.673, 8.75, 20.881], [-8.216, 6.445, 20.881], [-6.83, 2.986, 20.881], [-1.287, 5.292, 20.881], [-9.602, 1.834, 20.881], [-3.366, 6.445, 20.881], [-1.98, 2.986, 20.881], [-10.294, 7.598, 20.881], [-6.137, 5.292, 20.881], [-4.752, 1.834, 20.881], [-8.909, 4.139, 20.881], [-7.523, 8.75, 20.881]]}, "run_times": ["search of a film's placings with PET-MAD (128 atoms): 179 s on 16 vCPUs (AMD EPYC).", "r²SCAN+rVV10 relaxation of a slab, 5 runs (56 to 128 atoms): 62 to 653 s each on 16 vCPUs (AMD EPYC, Intel Xeon)."]}